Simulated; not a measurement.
{"formula": "Rb2MnSe2", "space_group": "Ibam", "property": "refractive index and optical absorption", "method": {"name": "r²SCAN+rVV10 by independent particles, moved to HSE06's gap, without excitons, local fields, phonons or spin–orbit coupling", "program": "dft", "known_error": "We have no test on magnets, and in our tests on 54 other crystals with direct gaps over 1.2 eV, it missed the refractive index measured below the gap by 3% on average."}, "notes": ["In a magnet one shift for all transitions is crude, and those within an ion's own shell, which colour many such crystals, are missing.", "The onsets share the error of HSE06's gap. In our tests on eight chalcogenides of divalent manganese, HSE06 missed the measured gap by 0.3 eV on average, and was about 1 eV too narrow in the one oxide.", "The remaining notes are on the crystal's structure and ground state.", "Without a U, the gap in r²SCAN+rVV10 of a compound with moments on an open d shell can be several times too narrow.", "r²SCAN+rVV10 can choose the wrong magnetic order, or give one to a crystal that really has none."], "structure": {"cell": {"a": 7.274, "b": 13.673, "c": 6.466}, "sites": [["Rb", "8j", 0.1624, 0.3532, 0], ["Mn", "4a", 0, 0, 0.25], ["Se", "8j", 0.1888, 0.1023, 0]], "relaxed_in": "r²SCAN+rVV10", "starting_structure": "a measured one from the Crystallography Open Database"}, "values": {"refractive_index_at_long_wavelengths": 2.02, "electronic_permittivity": 4.09, "refractive_index_at_589_nm": 2.12, "refractive_index_at_589_nm_by_polarisation": {"along a": 2.08, "along b": 2.08, "along c": 2.2}, "birefringence_at_long_wavelengths": 0.098, "birefringence_at_589_nm": 0.123, "abbe_number": 13, "onset_of_direct_absorption_at_1_per_μm_eV": 3.33, "onset_above_band_gap_eV": 0.2, "onset_of_direct_absorption_at_10_per_μm_eV": 3.8, "direct_absorption_at_589_nm_per_μm": 0, "efficiency_of_an_ideal_solar_cell_0.5_μm_thick_by_direct_absorption_percent": 1.9}, "ground_state": {"method": "r²SCAN+rVV10", "program": "dft", "energy_above_hull_meV_per_atom": 0, "magnetic_order": "antiferromagnetic"}, "notes_on_the_results": {"notes": ["Every transition is moved up by 0.70 eV, which makes the least direct gap 3.29 eV, as in HSE06. The band gap in HSE06 is 3.13 eV, and without phonons nothing is absorbed between the two.", "The transition across r²SCAN+rVV10's least direct gap, at Γ, is allowed: its Kane energy 2|p|²/m is 2.48 eV, as a mean over polarisations (3.8 along a, 3.6 along b and 0.00 along c). That is summed over the 2 transitions within about 0.03 eV of the lowest.", "Some polarisation reaches 1 per μm at 3.31 eV, and at 3.55 eV all of them do, a spread of 0.25 eV. By axis, it is first reached at 3.32 eV along a, 3.31 eV along b and 3.55 eV along c.", "Up to 10 eV, the mean ε₂, smoothed, has peaks of 3.9 at 4.5 eV, 4.9 at 5.4 eV and 4.9 at 7.6 eV.", "Sunlight (AM1.5G) offers 1.2 mA/cm² above the band gap of 3.13 eV, of which a film 500 nm thick on a mirror, with no reflection at its front, absorbs 0.7 by direct transitions. With only the radiative loss of a perfect absorber with that gap, a film's efficiency would be 1.9%."]}, "run_times": {"this_property": ["HSE06 single point with band energies (10 atoms, 32 k-points, bands at 4 k-points, spin-polarised): 93 s on 16 vCPUs (AMD EPYC).", "r²SCAN+rVV10 single point with independent-particle optics, 2 runs (10 atoms, 135 k-points, spin-polarised): 52 s (1 k-point for the optics, 34 empty bands) and 5.5 min (66 empty bands) on 16 vCPUs (AMD EPYC).", "Together these used 2.1 vCPU-hours."]}}